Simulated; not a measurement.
{"material": "amorphous Si₄₁C₃₁H₁₅N₁₃ at 2.603 g/cm³", "family": "covalent amorphous films", "design": {"base": "Si", "second": "H", "second_percent": 15, "third": "C", "third_percent": 31, "fourth": "N", "fourth_percent": 13, "packing": 101}, "nominal_atomic_percent": {"C": 31.0, "H": 15.0, "N": 13.0, "Si": 41.0}, "method": "One cell of this glass, which learned potentials quenched from the melt and DFT then relaxed. One cell's values scatter about the glass's. Springs hindered gas molecules from forming while it was hot, and where there is Si they also hinder any O from bonding to C or H. The density is an input. So fast a quench leaves far more dangling bonds than a real film has, and the composition may really crystallise or unmix. VASP then calculated the cells in r²SCAN+rVV10 at one k-point, without spin. A cell counts as relaxed if no force is over 0.15 eV/Å. A learned potential proposes how the ions follow a strain or a field, and directions in which it slides are pinned. That can leave one cell's modulus a fifth too high. The moduli are Voigt's averages, an upper bound. Neighbours are counted within 0.4 Å of the sum of their covalent radii but not across four-membered rings, and their means are over the atoms other than hydrogen. The mean bond length averages each kind of bond's median, and leaves out bonds to hydrogen. The formation energy is from the elements' crystals and molecules, whose runs had their own cutoff and k-meshes, with no correction. The electrons' responses are plain r²SCAN's. The spectrum is of independent electrons on a finer mesh, with the empty bands raised by HSE06's shift. The index is at 633 nm, from ε∞ in a finite field, with that spectrum's dispersion. A defect's absorption can pull a cell's index below √ε∞.", "check_against_measurements": {"summary": "Against measurements on deposited films, at their measured densities, this method's mean error, and its root-mean-square error in a change, were: Young's modulus 15% high and 31% (9 cases, and 4 with no value); index 31% high and 76% (10 cases, and 7 with no value); dielectric constant κ 4% low and 23% (13 cases, and 1 with no value). Over amorphous materials of all sorts, they were 1% high and 2% for 50 bond lengths, and 1% high and 13% for 53 coordination numbers. The index did no better than predicting no change. No formation energy or thermal conductivity was compared.", "properties": {"Young's modulus": {"bar": "missed, with an error in a change of 31%, against a bar of 22% and 143% for predicting no change", "least_change_taken_as_resolved": "37%"}, "dielectric constant κ": {"bar": "missed, with an error in a change of 23%, against a bar of 15% and 40% for predicting no change", "least_change_taken_as_resolved": "27%"}, "mean bond length": {"bar": "missed, with an error in a change of 2.7% among films, against a bar of 2% and 22% for predicting no change", "least_change_taken_as_resolved": "4%"}, "mean coordination number": {"bar": "missed, with an error in a change of 13% (15% among films), against a bar of 10% and 69% for predicting no change", "least_change_taken_as_resolved": "17%"}}, "failed": {"refractive index": "an error in a change of 76%, against a bar of 3.5% and 18% for predicting no change"}}, "atoms_in_the_cell": {"C": 34, "H": 16, "N": 14, "Si": 45}, "density_g_per_cm3": 2.603, "youngs_modulus_gpa": 239.177, "mean_coordination": 3.828, "mean_bond_length_angstrom": 1.881, "formation_energy_ev_per_atom": -0.184, "pressure_gpa": -8.165, "bulk_modulus_gpa": 117.646, "shear_modulus_gpa": 102.991, "failures": [], "structure_from_the_learned_potential": {"cubic_cell_side_angstrom": 10.633, "positions_angstrom": {"C": [[9.923, 8.389, 0.578], [9.14, 9.91, 6.427], [2.329, 2.352, 2.882], [8.676, 8.965, 3.64], [8.677, 5.964, 2.378], [2.507, 0.612, 9.478], [8.205, 6.307, 9.773], [9.852, 3.019, 2.575], [7.452, 4.074, 6.5], [1.378, 8.357, 2.894], [0.965, 0.415, 1.539], [7.945, 1.41, 4.562], [8.38, 2.89, 1.893], [6.179, 9.843, 5.312], [2.214, 8.3, 10.608], [3.192, 5.525, 0.184], [5.018, 1.657, 6.045], [5.601, 4.787, 9.002], [8.012, 9.334, 8.989], [6.321, 7.141, 7.196], [1.105, 3.193, 10.587], [0.903, 5.226, 3.954], [0.558, 8.891, 8.284], [2.502, 4.011, 5.653], [3.345, 10.077, 4.25], [6.717, 3.94, 3.675], [3.234, 6.542, 8.016], [5.961, 5.459, 1.253], [10.133, 0.783, 9.006], [3.247, 3.394, 8.368], [6.225, 6.792, 4.066], [5.353, 7.73, 9.938], [3.987, 9.285, 7.296], [4.263, 2.776, 0.53]], "H": [[6.927, 9.62, 0.896], [8.444, 2.429, 0.91], [8.379, 9.314, 2.643], [1.448, 0.605, 6.949], [7.63, 4.093, 4.248], [5.597, 10.484, 9.854], [10.606, 10.589, 1.546], [0.308, 5.251, 6.657], [3.42, 0.22, 9.007], [8.759, 6.545, 5.017], [9.989, 10.522, 6.072], [6.234, 0.096, 7.97], [6.806, 7.96, 1.789], [7.789, 4.699, 5.673], [5.615, 1.941, 8.845], [6.978, 2.936, 10.457]], "N": [[0.169, 0.444, 4.205], [9.325, 6.958, 7.468], [2.776, 7.083, 5.272], [7.969, 1.737, 7.417], [0.32, 5.891, 1.183], [4.029, 4.685, 3.152], [4.184, 7.776, 2.048], [5.428, 1.326, 2.99], [0.696, 6.023, 9.233], [4.84, 4.912, 6.034], [3.59, 10.47, 1.495], [9.723, 3.847, 8.487], [10.109, 2.995, 5.735], [0.271, 8.126, 5.244]], "Si": [[7.42, 4.601, 2.089], [3.742, 5.041, 9.03], [0.67, 4.281, 5.608], [1.711, 0.631, 3.388], [4.047, 1.522, 1.914], [5.797, 7.981, 5.462], [10.282, 4.993, 2.637], [3.775, 3.088, 6.659], [1.349, 7.083, 4.322], [9.71, 5.719, 8.676], [5.657, 3.038, 9.811], [5.398, 5.046, 4.27], [10.537, 9.254, 3.943], [4.965, 0.448, 4.458], [1.672, 7.501, 8.907], [5.271, 10.531, 6.899], [8.634, 0.221, 7.933], [6.37, 6.034, 10.147], [9.163, 6.785, 0.713], [6.996, 2.178, 3.157], [1.136, 0.081, 8.299], [7.872, 7.569, 8.259], [0.856, 7.811, 1.208], [6.157, 5.212, 7.244], [10.471, 2.575, 9.39], [9.791, 9.299, 9.689], [3.768, 7.4, 0.382], [6.463, 9.337, 10.162], [2.55, 4.019, 3.795], [4.709, 7.784, 8.122], [2.264, 10.273, 0.383], [3.255, 9.13, 2.666], [1.339, 5.117, 10.611], [0.829, 2.301, 1.641], [8.933, 3.17, 7.098], [5.742, 7.089, 2.315], [3.591, 8.645, 5.601], [8.124, 7.089, 3.803], [10.167, 8.359, 6.786], [4.297, 4.546, 1.368], [7.948, 10.159, 4.963], [6.912, 2.217, 6.072], [3.209, 5.746, 6.278], [2.796, 2.451, 9.821], [9.751, 1.949, 4.32]]}}, "structure_relaxed_by_dft": {"cubic_cell_side_angstrom": 10.633, "positions_angstrom": {"C": [[9.921, 8.406, 0.585], [9.124, 9.901, 6.43], [2.342, 2.36, 2.888], [8.665, 8.952, 3.646], [8.681, 5.959, 2.371], [2.505, 0.624, 9.482], [8.207, 6.306, 9.78], [9.862, 3.03, 2.58], [7.454, 4.079, 6.496], [1.387, 8.366, 2.9], [0.972, 0.42, 1.553], [7.951, 1.394, 4.555], [8.401, 2.886, 1.865], [6.172, 9.845, 5.335], [2.214, 8.31, 10.61], [3.192, 5.532, 0.183], [5.026, 1.662, 6.043], [5.608, 4.777, 8.998], [8.003, 9.338, 9.0], [6.315, 7.137, 7.199], [1.108, 3.202, 10.591], [0.915, 5.239, 3.941], [0.562, 8.899, 8.284], [2.5, 4.02, 5.659], [3.341, 10.074, 4.262], [6.709, 3.92, 3.665], [3.237, 6.549, 8.011], [5.96, 5.454, 1.25], [10.133, 0.77, 9.022], [3.252, 3.395, 8.363], [6.235, 6.779, 4.071], [5.359, 7.723, 9.943], [3.963, 9.308, 7.339], [4.243, 2.774, 0.53]], "H": [[6.909, 9.606, 0.926], [8.473, 2.42, 0.877], [8.362, 9.298, 2.646], [1.429, 0.611, 6.918], [7.639, 4.061, 4.224], [5.58, 10.484, 9.862], [10.613, 10.59, 1.55], [0.289, 5.3, 6.621], [3.426, 0.234, 9.018], [8.773, 6.51, 5.019], [9.979, 10.506, 6.07], [6.218, 0.106, 8.002], [6.827, 7.923, 1.77], [7.777, 4.714, 5.669], [5.616, 1.901, 8.838], [6.944, 2.909, 10.48]], "N": [[0.17, 0.438, 4.202], [9.328, 6.966, 7.481], [2.785, 7.082, 5.264], [7.977, 1.745, 7.418], [0.31, 5.907, 1.165], [4.038, 4.685, 3.147], [4.185, 7.771, 2.054], [5.43, 1.309, 2.989], [0.711, 6.021, 9.218], [4.832, 4.898, 6.04], [3.58, 10.472, 1.514], [9.741, 3.852, 8.487], [10.106, 3.013, 5.721], [0.274, 8.134, 5.246]], "Si": [[7.418, 4.602, 2.079], [3.742, 5.046, 9.022], [0.664, 4.301, 5.6], [1.718, 0.626, 3.391], [4.042, 1.528, 1.919], [5.787, 7.971, 5.455], [10.286, 5.002, 2.632], [3.806, 3.117, 6.649], [1.353, 7.09, 4.325], [9.716, 5.726, 8.682], [5.631, 3.016, 9.796], [5.403, 5.041, 4.268], [10.529, 9.255, 3.938], [4.962, 0.447, 4.469], [1.692, 7.509, 8.896], [5.26, 10.535, 6.921], [8.623, 0.215, 7.935], [6.371, 6.026, 10.145], [9.177, 6.791, 0.714], [7.001, 2.155, 3.145], [1.152, 0.078, 8.284], [7.866, 7.572, 8.261], [0.862, 7.824, 1.208], [6.159, 5.214, 7.247], [10.465, 2.575, 9.404], [9.8, 9.325, 9.699], [3.768, 7.405, 0.377], [6.455, 9.333, 10.177], [2.55, 4.04, 3.793], [4.71, 7.799, 8.128], [2.265, 10.275, 0.379], [3.258, 9.122, 2.68], [1.347, 5.126, 10.599], [0.838, 2.313, 1.648], [8.938, 3.185, 7.094], [5.745, 7.079, 2.321], [3.598, 8.647, 5.634], [8.127, 7.067, 3.805], [10.169, 8.367, 6.794], [4.299, 4.544, 1.359], [7.938, 10.153, 4.971], [6.919, 2.203, 6.067], [3.203, 5.758, 6.277], [2.788, 2.458, 9.82], [9.75, 1.951, 4.32]]}}, "run_times": ["melt and quenches on learned NEPs in LAMMPS, and an anneal on PET-MAD-S 1.6, 6 runs (109 to 114 atoms): 4,780 to 7,655 s each on 4 vCPUs (AMD EPYC).", "r²SCAN+rVV10 relaxation in VASP, 6 runs (109 to 114 atoms): 275 to 809 s each on 16 vCPUs (AMD EPYC, Intel Xeon).", "r²SCAN response to a field in VASP, 4 runs (109 to 114 atoms): 779 to 1,224 s each on 16 vCPUs (AMD EPYC, Intel Xeon).", "r²SCAN+rVV10 force constants in VASP, 3 runs (109 to 113 atoms): 665 to 748 s each on 16 vCPUs (AMD EPYC).", "r²SCAN+rVV10 elastic constants in VASP, 6 runs (109 to 114 atoms): 493 to 805 s each on 16 vCPUs (AMD EPYC, Intel Xeon).", "HSE06 levels in VASP, 4 runs (109 to 114 atoms): 111 to 157 s each on 16 vCPUs (AMD EPYC, Intel Xeon).", "r²SCAN optical spectrum in VASP, 4 runs (109 to 114 atoms): 345 to 436 s each on 16 vCPUs (AMD EPYC).", "r²SCAN+rVV10 force constants in VASP, with no result: 414 s on 16 vCPUs (AMD EPYC)."]}